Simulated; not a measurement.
{"material": "amorphous Sb₂₆Ge₁₂S₄₉Se₁₃", "nominal_atomic_percent": {"Ge": 12.0, "S": 49.0, "Sb": 26.0, "Se": 13.0}, "how_its_cells_were_made": "A learned potential (a NEP) cooled 6 melts of about 100 atoms (starting temperature 1200 K) at 0.7 K/ps, under 0.3 GPa, and another, PET-MAD, annealed them. VASP, in r²SCAN+rVV10 without spin, then relaxed each glass's atoms and volume at 0 K. The melts were cooled under a load, which was chosen to bring six trial glasses near their measured densities. So fast a quench leaves more disorder than a real glass has, and the composition may really crystallise or unmix.", "cell": "Number 1 of 6. One cell's values scatter about the glass's.", "atoms_in_the_cell": {"Ge": 12, "S": 49, "Sb": 26, "Se": 13}, "structure": {"method": "A learned potential's quench, last relaxed in r²SCAN+rVV10 by our DFT code.", "cubic_cell_side_angstrom": 14.233, "positions_angstrom": {"Ge": [[0.71, 8.3, 4.04], [8.95, 4.06, 0.25], [4.19, 3.33, 0.05], [0.13, 5.02, 10.69], [2.23, 2.41, 2.84], [7.24, 11.37, 0.29], [4.81, 11.17, 7.04], [1.35, 10.4, 9.91], [3.5, 13.09, 9.68], [1.54, 12.39, 12.82], [12.93, 10.38, 3.03], [5.45, 1.62, 2.76]], "S": [[5.27, 7.64, 13.26], [13.06, 8.13, 2.84], [0.25, 3.83, 12.55], [10.18, 0.55, 9.72], [12.67, 4.86, 9.28], [0.08, 13.99, 13.38], [5.23, 11.75, 9.15], [2.48, 7.38, 3.07], [10.07, 11.45, 7.51], [5.46, 10.52, 1.32], [10.27, 2.51, 5.25], [2.0, 4.39, 9.66], [1.48, 0.73, 4.09], [8.98, 2.65, 1.97], [12.1, 8.59, 13.48], [10.18, 5.84, 3.73], [6.64, 0.21, 11.17], [3.06, 9.82, 6.59], [6.73, 10.82, 12.4], [1.62, 12.35, 8.79], [0.29, 9.04, 8.53], [11.39, 1.08, 13.15], [7.73, 5.91, 0.98], [3.47, 13.11, 11.93], [4.11, 3.12, 3.79], [7.36, 8.18, 3.35], [9.97, 12.09, 12.18], [8.15, 6.69, 6.36], [14.01, 1.34, 9.97], [6.13, 2.61, 0.89], [0.72, 3.09, 6.86], [12.85, 11.26, 1.0], [9.19, 10.68, 1.05], [1.79, 8.24, 14.13], [14.19, 7.15, 11.34], [2.23, 11.77, 0.6], [8.92, 7.98, 12.57], [11.2, 11.09, 4.23], [4.45, 13.93, 2.32], [0.63, 3.93, 3.15], [8.37, 3.07, 12.57], [0.62, 7.02, 5.88], [6.61, 10.05, 6.35], [3.19, 9.22, 10.33], [6.98, 1.01, 4.22], [3.52, 5.25, 0.93], [11.29, 9.53, 10.17], [12.47, 13.88, 6.34], [3.66, 0.94, 8.9]], "Sb": [[12.92, 2.6, 8.24], [13.91, 2.24, 4.83], [9.78, 9.12, 8.28], [11.22, 7.43, 11.44], [7.35, 6.13, 11.61], [6.07, 12.94, 3.9], [1.86, 2.42, 11.16], [3.15, 6.41, 13.0], [7.0, 5.39, 8.16], [4.58, 10.02, 13.27], [10.71, 3.02, 11.84], [6.05, 1.67, 9.35], [11.15, 3.04, 2.97], [12.3, 11.41, 6.46], [5.3, 8.83, 4.6], [10.01, 12.95, 0.27], [2.55, 8.03, 8.24], [11.7, 13.64, 11.29], [13.97, 6.93, 13.84], [9.72, 7.45, 0.71], [2.52, 5.7, 4.88], [10.44, 0.07, 4.93], [10.45, 5.83, 6.25], [7.66, 5.8, 3.63], [0.3, 13.07, 1.44], [8.28, 13.2, 9.73]], "Se": [[7.5, 13.7, 0.47], [11.61, 8.07, 6.75], [4.14, 12.93, 5.64], [11.06, 5.03, 13.98], [4.87, 6.58, 5.86], [0.11, 10.79, 11.84], [4.53, 3.6, 12.02], [6.04, 7.3, 9.62], [9.09, 5.31, 9.71], [7.41, 0.32, 7.62], [2.47, 1.75, 0.59], [0.74, 10.69, 4.23], [11.73, 0.42, 2.72]]}}, "density": {"method": "The volume that VASP's r²SCAN+rVV10 gave after the learned potential's quench.", "known_error": "It was about 4% under the measured density in 32 chalcogenide glasses and films.", "g_per_cm3": 3.82}, "thermal_conductivity": {"method": "Calculated by the harmonic theory of Allen and Feldman, in r²SCAN+rVV10 without spin, by our plane-wave PAW DFT code. That relaxed the cell's atoms again at its volume, to 0.003 eV/Å, and found its force constants by perturbation theory, at 300 eV and Γ. They were interpolated to 4×4×4 wavevectors. The long-ranged forces of the Born charges are left out in this cell, where the filled and empty levels at that k-point, which may be a defect's, lie within 0.5 eV, and the levels there are smeared by 0.05 eV. A mode's diffusivity sums its couplings to the others by the heat flux, and we gave that sum's delta function a Gaussian's standard deviation of 0.49 meV, which is four spacings of the lower half of the modes. The modes have Bose–Einstein statistics, and the structure is frozen at every temperature. Anharmonicity, the long free paths of sound waves, any electrons' heat and a film's interfaces are left out.", "known_error": "It usually reads low, and it failed its check on changes. For about 35 chalcogenide glasses and films at room temperature, it gave a median of about 0.75 of the measured value, and 0.6 to 1.15 for eight in ten. Most bulk selenides read about 0.7, as did Ge₂Sb₂Te₅, the best-measured film, while one laboratory's films and two Te-rich glasses mostly read high. It followed the changes among bulk Ge–Ga–Se glasses, but among like tellurides it did worse than assuming none. Other temperatures are unchecked, and many such glasses soften or crystallise below 600 K.", "cautions": ["Some of these results are doubtful; see the notes after them."], "at_300_k_w_per_m_k": 0.149, "along_x_y_and_z_at_300_k_w_per_m_k": [0.131, 0.147, 0.168], "by_temperature_w_per_m_k": {"100 K": 0.129, "150 K": 0.139, "200 K": 0.144, "250 K": 0.147, "300 K": 0.149, "400 K": 0.15, "500 K": 0.151, "600 K": 0.152}, "notes_on_the_results": {"cautions": ["In this cell, some interpolated modes away from Γ are imaginary, and are left out."]}}, "run_times": ["r²SCAN+rVV10 relaxation, perturbation theory and Allen–Feldman sums in our DFT code (100 atoms): 476 s on 16 vCPUs (AMD EPYC)."]}